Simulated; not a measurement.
{"film": "amorphous In–Ga–Zn oxide (In:Ga:Zn = 2:2:1)", "defect": "one added H", "method": "Plane-wave PAW DFT in VASP 6.6.1, with the potentials In_d, Ga_d_GW, Zn, O and H, at 450 eV, in a periodic amorphous cell of about 72 metal atoms, made self-consistent at the one k-point (¼, ¼, ¼). Each run begins with a rough one in PBEsol, which in a charged cell gives a BRMIX warning, as it starts from neutral atoms. Every run is a single point at a structure that r²SCAN relaxed in our DFT code, in a cell that a learned potential had quenched. A defect's structure is a minimum from a search about one site. It needn't be the lowest there, nor its charge the stable one. The cell has one defect for about 100 O, and a uniform background cancels any charge. Its O are matched to the perfect film's by the least movement, which also names any vacant site, and a distance from the defect is from the nearest of that site and its H. r²SCAN and LAK are meta-GGAs, and HSE06 is a screened hybrid. A quadrupole coupling, as NMR sees it, is C_Q = eQV_zz/h, where V_zz is the largest principal value in size of the electric field gradient at the nucleus, with the atoms at rest and no spin. η is that tensor's asymmetry, from 0 to 1, and near 1 the sign of C_Q means little. Q is 2.85783 for ²H, −25.58 for ¹⁷O, 772 for ¹¹⁵In, 107 for ⁷¹Ga and 122 for ⁶⁷Zn, in mb (Pyykkö, Mol. Phys. 116, 1328, 2018), the last good to 8%. The cores are frozen, so their polarisation is left out. The atoms described are any H, any hydroxyl's O, the nearest metal to any H on metal and, where electrons are trapped, the nearby metal or pair of metals whose spheres gain most s electrons in r²SCAN. Beside an H, those must also match the metals that hold the electrons in our DFT code. If that leaves no O or no metal, the most changed one is added, which is that within 4 Å whose 1s level the defect moves most, up or down. In, Ga and Zn count as bonded to O within 2.65, 2.35 and 2.5 Å, and to H within 2.45, 2.2 and 2.25, and H to O within 1.3.", "film's_making": "The film is modelled by 8 cubic, periodic and stoichiometric cells of 168 atoms, with no surface and no hydrogen of their own. A learned potential cooled each from a melt, at 10 K/ps from 1,900 to 700 K, at no pressure. r²SCAN relaxed the cells to zero pressure, though a cube keeps a shear stress of about 1 GPa, and aged them: it put a vacancy (neutral, and +2) or a proton at each O, or a hydride beside each metal atom, relaxed, undid that and relaxed again, and kept any form that was over 0.04 eV lower with no O–O or metal–metal bond. A wider search can still find lower ones. A sputtered or ALD film isn't made so, and its structure may differ.", "known_errors": "Against PySCF's r²SCAN with all electrons in 11 small molecules, the gradients at In, Ga and Zn were on average 10 to 12% too small with the usual potentials, and 2 to 4% with semicore ones, which free the next s and p shells. With either they were about 4% too small at O, and 3% too large at H. In four cells of amorphous InGaZnO₄, semicore potentials raised In's by 10%, Ga's by 9% and Zn's by 4%. No value here is corrected for that. In five defects' cells with the usual potentials, a cutoff of 600 eV or four k-points moved an element's in r²SCAN by under 1% on average. No larger cell was tried, and no second code has repeated a film.", "lab_check": "Against seven measured couplings of Zn, Ga and O in crystalline oxides and hydroxides, r²SCAN's median miss was 20%, which misses our bar of 15%, LAK's 20% and HSE06's 18%. r²SCAN's were 20 to 26% too small at three Ga, 43% at the one Zn, and up to 17% too large at three O. With semicore potentials, which we tried afterwards, its median miss was 18%. We found none at In or H, or in a film.", "series": "Quadrupole couplings: added H atoms in amorphous In–Ga–Zn oxide (In:Ga:Zn = 2:2:1)", "cell": {"name": "cell 5, site 70", "atoms_with_no_defect": "In28 Ga28 Zn14 O98", "side_Å": 12.82, "film's_density_g/cm³": 5.88}, "charge": "+1", "hydrogen_is": "a hydroxyl", "atoms_within_4_Å_of_the_defect_or_described_below,_by_their_numbers_in_this_cell,_xyz_in_Å": "H 168: 0.00 0.00 0.00; O 70: -0.53 -0.78 0.29; O 74: 0.99 1.15 -0.97; Zn 63: -0.76 -1.80 -1.51; Zn 57: 0.62 -2.24 1.23; Ga 33: 0.02 2.66 -0.53; In 16: -1.69 -0.46 2.10; O 140: 2.24 -1.76 -0.16; In 14: 2.83 0.25 -0.34; O 88: -1.81 2.10 -0.79; O 135: -0.64 -0.40 -2.85; O 112: 0.03 -1.29 2.95; O 83: -1.66 1.61 2.32; O 119: 2.70 0.82 1.66; In 8: 1.16 0.70 -3.06; Zn 64: -2.12 0.84 -2.45; O 86: 0.82 3.24 0.97; O 161: -2.53 -2.27 -1.02; O 150: 0.64 -2.91 -2.22; O 103: -3.55 0.16 1.15; O 113: 2.84 -0.59 -2.41; O 132: -0.13 -3.83 0.30; In 3: 2.12 -0.40 3.31; Ga 44: 2.44 -2.48 -1.94", "about_this_form": ["The perfect film here is a lower form of the cell, to which the search for this defect led."], "nuclei": [{"nucleus": "²H of atom 168", "is": "a hydroxyl's H", "neighbours_(and_how_many_O_each_metal_has)": "nearest O at 0.988 and 1.80 Å; its O has Zn at 2.08 Å (4 O), Zn at 2.08 Å (5 O), In at 2.18 Å (5 O)", "C_Q_MHz": {"r²SCAN": 0.227, "LAK": 0.225, "HSE06": 0.227}, "η": {"r²SCAN": 0.04, "LAK": 0.04, "HSE06": 0.04}}, {"nucleus": "¹⁷O of atom 70", "is": "a hydroxyl's O", "neighbours_(and_how_many_O_each_metal_has)": "Zn at 2.08 Å (4 O), Zn at 2.08 Å (5 O), In at 2.18 Å (5 O); H at 0.988 Å", "from_the_defect_Å": 0.99, "in_the_perfect_film": "Zn at 1.91 Å (4 O), Zn at 1.95 Å (5 O), In at 2.05 Å (5 O)", "moved_from_there_Å": 0.38, "in_the_perfect_film_in_r²SCAN": {"C_Q_MHz": -4.11, "η": 0.87}, "C_Q_MHz": {"r²SCAN": -5.05, "LAK": -5.31, "HSE06": -5.12}, "η": {"r²SCAN": 0.77, "LAK": 0.69, "HSE06": 0.79}}, {"nucleus": "⁶⁷Zn of atom 63", "is": "the most changed metal within 4 Å", "neighbours": "O at 1.89, 1.93, 1.95 and 2.08 Å; nearest metal Zn at 3.10 Å", "from_the_defect_Å": 2.47, "in_the_perfect_film": "O at 1.91, 1.96, 1.97 and 1.98 Å; nearest metal Zn at 3.10 Å", "moved_from_there_Å": 0.36, "in_the_perfect_film_in_r²SCAN": {"C_Q_MHz": 17.1, "η": 0.82}, "C_Q_MHz": {"r²SCAN": -22.2, "LAK": -22.5, "HSE06": -23.1}, "η": {"r²SCAN": 0.83, "LAK": 0.85, "HSE06": 0.81}}], "other_atoms_within_4_Å": {"columns": "the atom (and its neighbours), its distance from the defect in Å, C_Q in MHz in the perfect film in r²SCAN, the same here in r²SCAN, LAK and HSE06, and η here in r²SCAN", "rows": ["O 74 (In2Ga) 1.80 5.28 -3.92 -3.72 -4.09 0.83", "Zn 57 (5 O) 2.63 27.3 15.6 15.9 15.8 0.62", "Ga 33 (4 O) 2.72 23.6 24.7 24.6 25.7 0.62", "In 16 (5 O) 2.73 -266 220 216 233 0.81", "O 140 (InGa2Zn, was InGa3) 2.85 2.29 2.71 2.56 2.81 0.65", "In 14 (5 O) 2.87 219 188 185 201 0.88", "O 88 (In2GaZn) 2.89 -2.38 -2.16 -2.11 -2.22 0.89", "O 135 (In2Zn2) 2.95 -3.20 -2.92 -2.86 -2.96 0.83", "O 112 (In3Zn) 3.22 3.35 2.64 2.45 2.84 0.65", "O 83 (In2Ga) 3.27 4.21 4.04 3.81 4.20 0.68", "O 119 (In3) 3.28 5.98 5.62 5.15 5.94 0.50", "In 8 (6 O) 3.34 88 116 116 120 0.37", "Zn 64 (4 O) 3.35 -20.2 -19.4 -19.7 -20.2 0.69", "O 86 (InGaZn) 3.48 5.60 5.80 5.34 6.03 0.31", "O 161 (In2Zn) 3.55 4.67 4.90 4.51 5.15 0.39", "O 150 (Ga2Zn) 3.72 4.06 3.61 3.49 3.67 0.36", "O 103 (In4) 3.74 -2.20 -2.06 -2.00 -2.14 0.84", "O 113 (In3Ga) 3.77 -2.57 -1.75 -1.56 -1.92 0.72", "O 132 (InGa2Zn) 3.85 -1.17 1.32 1.29 1.29 0.87", "In 3 (6 O) 3.95 126 136 135 146 0.45", "Ga 44 (5 O) 3.98 -8.2 -16.9 -17.2 -17.5 0.71"]}, "run_times": ["r²SCAN ground state, with core levels and field gradients, in VASP, 2 runs (168 to 169 atoms): 749 to 911 s each on 16 vCPUs (AMD EPYC, Intel Xeon).", "LAK ground state, with core levels and field gradients, in VASP (169 atoms): 1,067 s on 16 vCPUs (AMD EPYC).", "HSE06 ground state, with core levels and field gradients, in VASP (169 atoms): 2,593 s on 16 vCPUs (AMD EPYC)."]}